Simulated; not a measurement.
{"formula": "Rh5In7", "space_group": "I4mm", "property": "plasma frequency and Fermi velocity", "method": {"name": "r²SCAN", "program": "The DFT code and BoltzTraP2 26.3.1", "known_error": "In our tests on 28 metals, its plasma frequencies missed the measured ones by 13% in the median and were mostly too high, most of all in the magnets Fe and FeSn, at 1.7 and 2.6 times the measured."}, "notes": ["BoltzTraP2 interpolated the bands from 574 irreducible k-points. The sums over the Fermi surface are at 300 K, without spin–orbit coupling. The plasma frequency is Drude's, unscreened. All electrons are taken to have one mean free path λ, which isn't calculated. Correlations that make electrons heavier are left out."], "values": {"plasma_frequency_eV": 3.18, "rms_fermi_velocity_1e5_m_per_s": 3.56, "resistivity_times_mean_free_path_1e-16_ohm_m2": 18.9, "lowest_plasma_frequency_eV": 2.45, "highest_plasma_frequency_eV": 3.49, "resistivity_times_mean_free_path_along_best_axis_1e-16_ohm_m2": 15.9, "resistivity_times_mean_free_path_along_worst_axis_1e-16_ohm_m2": 30.2}, "structure": {"cell": {"a": 8.684, "c": 6.264}, "sites": [["Rh", "2a", 0, 0, 0], ["Rh", "8d", 0.2399, 0, 0.2831], ["In", "2a", 0, 0, 0.5814], ["In", "4b", 0, 0.5, 0.0425], ["In", "8c", 0.217, 0.217, 0.9574]], "relaxed_in": "r²SCAN", "starting_structure": "a calculated one from the Alexandria database"}, "ground_state": {"method": "r²SCAN", "program": "dft", "energy_above_hull_meV_per_atom": 105, "magnetic_order": "none"}, "notes_on_the_results": {"notes": ["The plasma frequency is 3.49 eV in the ab plane and 2.45 along c, with a root mean square of 3.18. On their own k-mesh, these sums have 0.60 states per eV and atom at the Fermi level.", "The resistivity times λ is 15.9 × 10⁻¹⁶ Ω m² in the ab plane and 30.2 along c, with a harmonic mean of 18.9."]}, "run_times": {"this_property": ["r²SCAN single point with band energies (12 atoms, 256 k-points, bands at 42 k-points): 28 s on 4 vCPUs (Intel Xeon).", "r²SCAN single point with band energies, 6 runs (12 atoms, 256 k-points): from 22 s (bands at 94 k-points) to 59 s (bands at 320 k-points) on 16 vCPUs (Intel Xeon), summing to 4.5 min.", "BoltzTraP2, band interpolation and Boltzmann transport, 4 runs (12 atoms, 6 bands): from 4 s (94 irreducible k-points) to 6 s (236 irreducible k-points) on 4 vCPUs (Intel Xeon), summing to 20 s.", "Together these used 75 vCPU-minutes."]}}